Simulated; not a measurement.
{"formula": "Li3AgBr4", "space_group": "Pmn2_1", "property": "refractive index and optical absorption", "method": {"name": "r²SCAN+rVV10 by independent particles, moved to HSE06's gap, without excitons, local fields, phonons or spin–orbit coupling", "program": "dft", "known_error": "In our tests on 54 crystals with direct gaps over 1.2 eV, it missed the refractive index measured below the gap by 3% on average, while Abbe numbers were about a quarter too high, and absorption near the edge was often only half the measured."}, "notes": ["The onsets rest on HSE06's gap, which is too narrow in such halides, and leave out excitons, which lower a real edge and so take back part of that error. In our tests on five, that gap lay from 1.5 eV under the measured edge of absorption to 0.3 above it.", "The remaining notes are on the crystal's structure and ground state.", "r²SCAN+rVV10 puts Cu's and Ag's filled d levels too high, so such a compound's gap is typically 1 to 2 eV too narrow, and can close."], "caution": "Some of these results are doubtful; see the notes after them.", "structure": {"cell": {"a": 8.37, "b": 7.235, "c": 6.762}, "sites": [["Li", "2a", 0, 0.171, 0], ["Li", "4b", 0.2492, 0.6661, 0.0017], ["Ag", "2a", 0, 0.8345, 0.4986], ["Br", "2a", 0, 0.1861, 0.6294], ["Br", "2a", 0, 0.8379, 0.0994], ["Br", "4b", 0.2377, 0.3412, 0.1307]], "relaxed_in": "r²SCAN+rVV10", "starting_structure": "a calculated one from the Alexandria database"}, "values": {"refractive_index_at_long_wavelengths": 1.74, "electronic_permittivity": 3.04, "refractive_index_at_589_nm": 1.77, "refractive_index_at_589_nm_by_polarisation": {"along a": 1.77, "along b": 1.77, "along c": 1.78}, "birefringence_at_long_wavelengths": 0.007, "birefringence_at_589_nm": 0.008, "abbe_number": 34, "onset_of_direct_absorption_at_1_per_μm_eV": 4.77, "onset_above_band_gap_eV": 0.08, "onset_of_direct_absorption_at_10_per_μm_eV": 5.7, "direct_absorption_at_589_nm_per_μm": 0, "efficiency_of_an_ideal_solar_cell_0.5_μm_thick_by_direct_absorption_percent": 0.0}, "ground_state": {"method": "r²SCAN+rVV10", "program": "dft", "energy_above_hull_meV_per_atom": 28, "magnetic_order": "none"}, "notes_on_the_results": {"notes": ["Every transition is moved up by 0.88 eV, which makes the least direct gap 4.69 eV, as in HSE06. That is also its band gap.", "The transition across r²SCAN+rVV10's least direct gap, at Γ, is allowed: its Kane energy 2|p|²/m is 1.52 eV, as a mean over polarisations (4.6 along a, 0.00 along b and 0.00 along c). Another strong transition lies only 0.11 eV higher, and isn't counted.", "Some polarisation reaches 1 per μm at 4.71 eV, and at 4.83 eV all of them do, a spread of 0.12 eV. By axis, it is first reached at 4.71 eV along a, 4.81 eV along b and 4.83 eV along c.", "Up to 12 eV, the mean ε₂, smoothed by 0.1 eV, has peaks of 2.6 at 6.3 eV, 5.3 at 8.7 eV and 5.1 at 10.1 eV.", "Spin–orbit coupling, which is left out, narrows the band gap by 0.06 eV, and may move the onsets by as much."]}, "run_times": {"this_property": ["HSE06 single point with band energies (16 atoms, 3×3×3 k-mesh, bands at 8 k-points): 26 s on 16 vCPUs (AMD EPYC).", "r²SCAN+rVV10 single point with independent-particle optics (16 atoms, 48 k-points, 24-point k-mesh for the optics, 131 bands, k·p interpolation between the k-points): 91 s on 4 vCPUs (AMD EPYC).", "r²SCAN+rVV10 single point with independent-particle optics (16 atoms, 48 k-points, 1 k-point for the optics, 38 empty bands): 43 s on 4 vCPUs (AMD EPYC).", "Together these used 16 vCPU-minutes."]}}